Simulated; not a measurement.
{"material": "amorphous Si₆₃Ba₂₀B₁₇ oxide", "family": "silicate glasses and oxynitrides", "design": {"base": "Si", "second": "Ba", "second_percent": 20, "third": "B", "third_percent": 17, "fourth": null, "fourth_percent": 0, "nitrogen": 0}, "nominal_atomic_percent": {"B": 6.26, "Ba": 7.37, "O": 63.17, "Si": 23.2}, "method": "One cell of this glass, which learned potentials quenched from the melt and DFT then relaxed. One cell's values scatter about the glass's. Springs kept the hot anions from pairing. So fast a quench leaves more disorder than a real glass has, and the composition may really crystallise or unmix. VASP then calculated the cells in r²SCAN+rVV10 at one k-point, without spin. A learned potential proposes how the ions follow a strain or a field, and directions in which it slides are pinned. That can leave one cell's modulus a fifth too high. The moduli are Voigt's averages, an upper bound. Neighbours are counted within 1.32 times the cation's usual distance to its three nearest anions, and their means are over the cations. The mean bond length averages each kind of bond's median. The formation energy is from the elements' crystals and molecules, with no correction. The electrons' responses are plain r²SCAN's. The spectrum is of independent electrons on a finer mesh, with the empty bands raised by HSE06's shift. Tauc's line is fitted where α is 30,000 to 200,000 per cm, and no gap is given where it ends well below the cells' lowest transitions. The index is at 633 nm, from ε∞ in a finite field, with that spectrum's dispersion.", "check_against_measurements": {"summary": "Against measurements on dense films and bulk glasses of oxides and oxynitrides, this method's mean error, and its root-mean-square error in a change, were: density 1% low and 5% (45 cases); Young's modulus 18% low and 21% (29 cases); index 1% high and 3% (34 cases); dielectric constant κ 3% low and 37% (76 cases); Tauc gap 13% low and 23% (31 cases, and 1 with no value). Over amorphous materials of all sorts, they were 1% high and 2% for 50 bond lengths, and 1% high and 13% for 53 coordination numbers. No formation energy or thermal conductivity was compared.", "properties": {"density": {"bar": "met", "least_change_taken_as_resolved": "12%"}, "Young's modulus": {"bar": "missed, with an error in a change of 21% (23% among films), against a bar of 11% and 64% for predicting no change", "least_change_taken_as_resolved": "26%"}, "refractive index": {"bar": "missed, with an error in a change of 4.1% among films, against a bar of 3.5% and 19% for predicting no change", "least_change_taken_as_resolved": "7%"}, "dielectric constant κ": {"bar": "missed, with an error in a change of 37% (45% among films), against a bar of 15% and 90% for predicting no change", "least_change_taken_as_resolved": "57%"}, "Tauc gap": {"bar": "missed, with an error in a change of 23%, against a bar of 9% and 39% for predicting no change", "least_change_taken_as_resolved": "26%"}, "mean bond length": {"bar": "missed, with an error in a change of 2.7% among films, against a bar of 2% and 22% for predicting no change", "least_change_taken_as_resolved": "4%"}, "mean coordination number": {"bar": "missed, with an error in a change of 13% (15% among films), against a bar of 10% and 69% for predicting no change", "least_change_taken_as_resolved": "17%"}}}, "atoms_in_the_cell": {"B": 6, "Ba": 7, "O": 62, "Si": 23}, "density_g_per_cm3": 3.125, "youngs_modulus_gpa": 59.838, "mean_coordination": 4.583, "mean_bond_length_angstrom": 1.966, "formation_energy_ev_per_atom": -3.006, "bulk_modulus_gpa": 42.974, "shear_modulus_gpa": 23.597, "failures": [], "structure_from_the_learned_potential": {"cubic_cell_side_angstrom": 11.239, "positions_angstrom": {"B": [[7.793, 9.092, 3.409], [3.798, 2.398, 6.715], [5.897, 4.847, 8.964], [10.436, 10.458, 11.042], [2.498, 6.784, 1.715], [4.336, 0.393, 10.056]], "Ba": [[10.545, 2.706, 10.983], [9.574, 4.409, 4.072], [6.011, 4.723, 5.443], [3.929, 8.397, 4.732], [0.279, 8.664, 2.855], [7.19, 6.184, 1.117], [5.836, 9.698, 0.97]], "O": [[6.352, 10.639, 7.045], [6.686, 8.428, 3.154], [9.919, 9.734, 10.036], [1.313, 4.502, 4.486], [9.247, 7.259, 9.501], [1.232, 8.789, 5.101], [0.116, 0.197, 10.835], [10.686, 10.159, 6.569], [4.929, 1.632, 6.577], [9.629, 1.241, 7.201], [10.514, 0.141, 3.325], [1.593, 9.683, 9.897], [8.851, 8.68, 4.22], [3.617, 10.761, 10.807], [1.136, 8.411, 7.63], [8.122, 3.049, 5.791], [8.888, 1.295, 1.557], [4.97, 1.45, 10.666], [3.679, 1.319, 1.798], [10.507, 3.627, 6.64], [3.446, 3.305, 5.746], [10.237, 7.668, 6.14], [10.521, 5.49, 11.077], [3.041, 3.768, 2.796], [10.022, 10.212, 1.111], [1.987, 0.199, 3.647], [5.405, 7.7, 10.654], [6.298, 1.769, 1.61], [3.18, 7.665, 9.108], [2.741, 7.609, 2.699], [2.101, 1.302, 10.117], [6.083, 3.837, 8.054], [6.793, 1.536, 8.573], [8.034, 10.377, 2.811], [0.916, 0.665, 7.876], [0.68, 7.279, 9.863], [5.396, 5.123, 2.85], [0.764, 3.13, 8.787], [3.037, 2.289, 7.841], [3.33, 5.817, 1.196], [4.602, 3.619, 0.792], [0.338, 1.187, 5.443], [8.048, 8.476, 0.28], [8.21, 6.211, 5.17], [8.682, 3.301, 8.501], [1.828, 10.771, 1.23], [1.199, 6.833, 1.132], [7.616, 9.326, 9.008], [0.665, 2.357, 3.116], [8.244, 3.766, 1.743], [7.624, 8.395, 6.526], [3.546, 5.876, 5.392], [5.405, 8.348, 7.965], [1.625, 4.846, 6.987], [0.57, 4.399, 1.834], [7.825, 2.392, 10.722], [4.062, 10.134, 2.776], [10.741, 5.377, 8.502], [6.694, 4.512, 10.053], [4.563, 0.134, 8.742], [5.092, 5.896, 8.721], [10.107, 6.389, 2.323]], "Si": [[7.719, 2.407, 1.121], [0.311, 4.279, 7.686], [1.879, 10.99, 10.818], [8.705, 7.677, 5.533], [9.1, 2.78, 6.997], [7.207, 3.026, 9.221], [4.828, 2.04, 0.936], [1.479, 3.764, 3.046], [10.977, 0.47, 6.779], [5.699, 0.726, 7.73], [1.742, 1.809, 8.633], [0.239, 8.737, 6.331], [11.181, 5.84, 1.311], [4.79, 7.444, 9.229], [9.322, 11.141, 2.236], [10.597, 6.417, 9.703], [6.771, 9.17, 7.647], [0.586, 0.934, 3.889], [2.978, 11.177, 2.346], [4.164, 4.667, 1.979], [8.651, 8.682, 10.088], [2.529, 4.715, 5.637], [1.704, 8.288, 9.123]]}}, "structure_relaxed_by_dft": {"cubic_cell_side_angstrom": 11.228, "positions_angstrom": {"B": [[7.784, 9.065, 3.396], [3.794, 2.399, 6.705], [5.872, 4.832, 8.965], [10.434, 10.47, 11.032], [2.51, 6.792, 1.699], [4.338, 0.382, 10.038]], "Ba": [[10.472, 2.743, 10.923], [9.56, 4.388, 4.066], [6.0, 4.684, 5.424], [3.948, 8.403, 4.722], [0.305, 8.671, 2.841], [7.193, 6.195, 1.117], [5.84, 9.694, 0.953]], "O": [[6.34, 10.616, 7.016], [6.677, 8.396, 3.133], [9.903, 9.765, 10.016], [1.313, 4.515, 4.475], [9.24, 7.281, 9.467], [1.252, 8.786, 5.097], [0.128, 0.224, 10.84], [10.684, 10.135, 6.577], [4.923, 1.627, 6.558], [9.63, 1.235, 7.219], [10.494, 0.148, 3.334], [1.576, 9.686, 9.883], [8.843, 8.655, 4.21], [3.615, 10.739, 10.793], [1.134, 8.375, 7.628], [8.11, 3.039, 5.804], [8.868, 1.286, 1.542], [4.979, 1.431, 10.657], [3.644, 1.327, 1.784], [10.501, 3.624, 6.641], [3.431, 3.307, 5.736], [10.242, 7.641, 6.125], [10.477, 5.511, 11.077], [3.023, 3.779, 2.761], [10.025, 10.209, 1.112], [1.983, 0.186, 3.644], [5.425, 7.68, 10.641], [6.272, 1.777, 1.638], [3.179, 7.67, 9.125], [2.768, 7.634, 2.667], [2.121, 1.309, 10.119], [6.055, 3.808, 8.061], [6.8, 1.513, 8.556], [8.025, 10.355, 2.806], [0.931, 0.658, 7.882], [0.676, 7.286, 9.885], [5.394, 5.106, 2.833], [0.769, 3.131, 8.781], [3.044, 2.293, 7.838], [3.338, 5.825, 1.167], [4.59, 3.614, 0.766], [0.345, 1.175, 5.453], [8.062, 8.487, 0.283], [8.195, 6.185, 5.171], [8.677, 3.292, 8.514], [1.839, 10.717, 1.235], [1.19, 6.813, 1.151], [7.592, 9.339, 9.005], [0.67, 2.352, 3.125], [8.24, 3.763, 1.739], [7.642, 8.382, 6.528], [3.553, 5.882, 5.38], [5.412, 8.316, 7.954], [1.626, 4.863, 6.982], [0.529, 4.393, 1.842], [7.779, 2.368, 10.719], [4.091, 10.144, 2.778], [10.732, 5.379, 8.504], [6.696, 4.511, 10.045], [4.561, 0.128, 8.721], [5.059, 5.875, 8.714], [10.075, 6.394, 2.342]], "Si": [[7.694, 2.401, 1.132], [0.316, 4.284, 7.683], [1.878, 10.984, 10.814], [8.707, 7.652, 5.525], [9.096, 2.773, 7.006], [7.189, 3.01, 9.218], [4.813, 2.034, 0.933], [1.466, 3.764, 3.037], [10.974, 0.457, 6.792], [5.7, 0.718, 7.705], [1.753, 1.811, 8.635], [0.251, 8.716, 6.324], [11.146, 5.84, 1.323], [4.787, 7.425, 9.222], [9.308, 11.13, 2.236], [10.581, 6.428, 9.697], [6.768, 9.156, 7.632], [0.584, 0.928, 3.896], [2.981, 11.161, 2.347], [4.16, 4.664, 1.952], [8.645, 8.699, 10.067], [2.526, 4.725, 5.629], [1.699, 8.285, 9.123]]}}, "run_times": ["melt and quench on the learned potential PET-MAD-S 1.6 (with VASP's single points, to correct its pressure), 6 runs (98 to 100 atoms): 5,695 to 7,549 s each on 4 vCPUs (AMD EPYC).", "r²SCAN+rVV10 relaxation in VASP, 6 runs (98 to 100 atoms): 329 to 1,218 s each on 16 vCPUs (AMD EPYC).", "r²SCAN response to a field in VASP, 4 runs (98 to 100 atoms): 1,124 to 1,907 s each on 16 vCPUs (AMD EPYC).", "r²SCAN+rVV10 force constants in VASP, 4 runs (98 to 100 atoms): 435 to 753 s each on 16 vCPUs (AMD EPYC).", "r²SCAN+rVV10 elastic constants in VASP, 6 runs (98 to 100 atoms): 749 to 1,090 s each on 16 vCPUs (AMD EPYC).", "HSE06 levels in VASP, 4 runs (98 to 100 atoms): 132 to 220 s each on 16 vCPUs (AMD EPYC, Intel Xeon).", "r²SCAN optical spectrum in VASP, 4 runs (98 to 100 atoms): 333 to 1,014 s each on 16 vCPUs (AMD EPYC, Intel Xeon)."]}